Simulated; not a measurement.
{"formula": "CsLiLa2S4", "space_group": "Cmcm", "property": "orbital make-up of the electronic states", "method": {"name": "r²SCAN+rVV10, with Löwdin's projections of the states", "program": "our DFT code", "known_error": "In our tests on 61 crystals, our DFT code and VASP agreed within 0.05 eV on a centre and 1 point on a share nine times in ten, but another choice of orbitals often changes a share by 10 to 60% of itself, and typically moves a centre by 0.1 eV, or by 0.3 for an early metal's d and 0.7 for a metal's p."}, "notes": ["Our DFT code projects the states on free atoms' orbitals, made orthogonal by Löwdin's method, and our own script averages over energy, so counts and shares are approximate.", "A shell's centre is the mean energy of the middle 80% of its filled states, over all its element's atoms, and its marks are the means around their 10% and 90% points. Its count includes its share of the bonds, so a formally empty shell has one too.", "Energies are from the valence-band top, and states are counted down to −12 eV, or −17 for Cs 5p, La 5d and S 3p. A shell may have gaps between its marks, so its centre is a mean and needn't be a level. Weight in a distant band can pull a mark far out, and the centre too.", "The shares of the highest filled and the lowest empty state are means over any states that are degenerate with them. Those within 0.3 eV can differ, since a flatter band nearby can outweigh that state.", "The rest of the states lies in shells that aren't named, such as most elements' outer s, or in no orbital, as between the atoms. Most metals' empty p shells aren't projected on, so their neighbours' counts and shares take in part of that weight.", "The empty d shell of Cs isn't projected on, so the other atoms' shares take in part of that weight.", "The d shell of La is wide enough to take in part of the neighbours' states, so its weight in the filled states can be too high.", "The f shell of La is empty in the free atom, so its count is mixed in from other states, and its weight in the filled states depends much on the projection.", "r²SCAN puts the empty f levels of La too low, so their share of the lowest empty states can be too high.", "These states are calculated without spin–orbit coupling, which would split Cs 5p.", "The remaining notes are on the crystal's structure and ground state.", "The gap in r²SCAN+rVV10 is typically 20 to 30% too narrow, by our tests."], "values": {"filled_shells": {"Cs 5p": {"electrons_per_atom": 6.0, "centre_eV": -7.05, "lower_mark_eV": -7.3, "upper_mark_eV": -6.8}, "La 5d": {"electrons_per_atom": 1.7, "centre_eV": null, "lower_mark_eV": null, "upper_mark_eV": -0.8}, "La 4f": {"electrons_per_atom": 0.2, "centre_eV": -0.8, "lower_mark_eV": -3.9, "upper_mark_eV": -0.2}, "S 3p": {"electrons_per_atom": 4.9, "centre_eV": -1.19, "lower_mark_eV": -2.2, "upper_mark_eV": -0.4}}, "shares_within_0.3_eV_of_the_valence_band_top_percent": {"S 3p": 90, "La 4f": 4, "La 5d": 2, "the rest": 4}, "shares_within_0.3_eV_of_the_conduction_band_bottom_percent": {"La 5d": 74, "La 4f": 9, "S 3p": 7, "the rest": 10}, "shares_of_the_highest_filled_state_percent": {"S 3p": 91, "La 4f": 4, "La 5d": 1, "the rest": 3}, "shares_of_the_lowest_empty_state_percent": {"La 5d": 75, "S 3p": 6, "La 4f": 5, "the rest": 13}}, "structure": {"cell": {"a": 4.265, "b": 14.385, "c": 14.502}, "sites": [["Cs", "4c", 0, 0.1047, 0.25], ["Li", "4c", 0, 0.8288, 0.25], ["La", "8f", 0, 0.3662, 0.0589], ["S", "4a", 0, 0, 0], ["S", "4c", 0, 0.4119, 0.25], ["S", "8f", 0, 0.2572, 0.6067]], "relaxed_in": "r²SCAN+rVV10", "starting_structure": "a calculated one from the Alexandria database"}, "ground_state": {"method": "r²SCAN+rVV10", "program": "our DFT code", "energy_above_hull_meV_per_atom": 0, "magnetic_order": "none"}, "notes_on_the_results": {"notes": ["Part of La 5d lies far down, among the s bands, which pull its lower mark down to −10.9 eV, and can pull its centre too, which comes out at −2.61 eV, so neither is given as a value.", "The highest energy at which Cs 5p holds most of the states is −6.77 eV, and the next band begins 4.25 eV above that."]}, "run_times": {"this_property": ["Our DFT code, r²SCAN+rVV10 single point with density of states (16 atoms, 108 k-points, 784-point k-mesh for the density of states): 81 s on 16 vCPUs (Intel Xeon)."]}}